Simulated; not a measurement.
{"formula": "Sm", "space_group": "R-3m", "property": "the elastic constants, and the bulk, shear and Young's moduli, in a hybrid", "method": {"name": "small strains in a hybrid, starting from the crystal as relaxed in PBE0", "program": "dft", "run_in": "PBE0", "by_quantity": ["elastic constant C₁₁, elastic constant C₁₂, elastic constant C₁₃, elastic constant C₃₃, elastic constant C₄₄, elastic constant C₆₆, isotropic Poisson's ratio, isotropic shear modulus, isotropic Young's modulus: PBE0; perhaps far from converged in the k-mesh"], "in_general": "The crystal is strained slightly along each independent direction, in the hybrid that relaxed it and its own magnetic order. Each cell's atoms are relaxed on a coarse k-mesh, and r²SCAN's change of stress on a fine one corrects for that, except in a magnetic or correlated insulator, or where a strain nearly closes r²SCAN's gap. The moduli are Hill's means at 0 K. The DFT code relaxes the crystal and each strained cell's atoms, and gives the stresses. Our own scripts combine them and fit the constants.", "caveats": ["The DFT code strained the relaxed crystal in PBE0. Its largest moment is 0.31 μB. Its stresses are corrected for a coarse k-mesh by runs of r²SCAN.", "A hybrid's shear constants of a metal may be far from converged on this k-mesh, and any instability may be the mesh's. In one test in PBE0, C₁₁ − C₁₂ ran from −29 to +86 GPa over five meshes.", "Those differ slightly, which adds to the error of any difference between the runs, and can by itself fail a check.", "Our PAW files hold the 4f electrons of Sm in the core, as those of a trivalent ion, so its 4f moments and levels are left out unless a method treats that shell by name."]}, "caution": "Some of these results are doubtful; see the notes after them.", "structure": {"cell": {"a": 3.716, "c": 26.742}, "sites": [["Sm", "3a", 0, 0, 0], ["Sm", "6c", 0, 0, 0.2228]], "relaxed_in": "PBE0", "starting_structure": "a measured one from the Crystallography Open Database"}, "values": {"bulk_modulus_in_GPa": 35, "shear_modulus_in_GPa": 25, "Young's_modulus_in_GPa": 61}, "notes_on_the_results": {"notes": ["The DFT code strained the relaxed crystal in PBE0. Its largest moment is 0.31 μB. Its stresses are corrected for a coarse k-mesh by runs of r²SCAN. r²SCAN has next to no gap there, so that correction is rough. With unscreened exchange a metal's shear constants may be further off. In our tests of HSE06 on six metals, a third fewer k-points along each axis of the coarse mesh moved the bulk modulus by up to 1% and the shear modulus by up to 17%. None of the six had moments, and a magnet's moduli may move more. HSE06 is poor for d metals. In a magnetic alloy or element, PBE0 has several states of the d orbitals, and one of lower symmetry may lie below this one. In our tests in HSE06 one did in four of eight such metals, by 0.04 to 0.21 eV per atom.", "Elastic constants in GPa (atoms relaxed under strains of about 2%, x along a and y in the plane of a and b): C₁₁ = 73.7, C₁₂ = 19.2, C₁₃ = 13.6, C₃₃ = 78.5, C₄₄ = 21.6, C₁₄ = 4.8.", "A polycrystal, by Hill's mean: bulk modulus 35.4 GPa, shear modulus 25.3 GPa, Young's modulus 61.3 GPa, Poisson's ratio 0.21.", "Held at the hybrid's lattice and not its own, and with its atoms relaxed, r²SCAN gives a bulk modulus of 31.0 GPa and a shear modulus of 21.4 GPa."], "on_the_method": {"caveats": ["r²SCAN has next to no gap there, so that correction is rough. With unscreened exchange a metal's shear constants may be further off. In our tests of HSE06 on six metals, a third fewer k-points along each axis of the coarse mesh moved the bulk modulus by up to 1% and the shear modulus by up to 17%.", "None of the six had moments, and a magnet's moduli may move more. HSE06 is poor for d metals. In a magnetic alloy or element, PBE0 has several states of the d orbitals, and one of lower symmetry may lie below this one. In our tests in HSE06 one did in four of eight such metals, by 0.04 to 0.21 eV per atom."]}}, "run_times": {"this_calculation": ["r²SCAN relaxation in a fixed cell for the elastic constants, 10 runs (3 atoms, 20×20×20 k-mesh, spin-polarised): from 87 s (2 steps) to 21 min (3 steps) on 16 vCPUs, summing to 1.8 h.", "PBE0 relaxation in a fixed cell for the elastic constants, 5 runs (3 atoms, 432 k-points, spin-polarised): from 15 min (4 steps) to 26 min (3 steps) on 16 vCPUs, summing to 1.8 h.", "r²SCAN single point for the elastic constants, 5 runs (3 atoms, 432 k-points, spin-polarised): 42 s to 1.9 min each on 4 vCPUs (AMD EPYC), summing to 6.9 min.", "r²SCAN single point for the elastic constants, 10 runs (3 atoms, 20×20×20 k-mesh, spin-polarised): 2.9 to 16 min each on 16 vCPUs, summing to 71 min.", "PBE0 single point for the elastic constants, unfinished (3 atoms, 675 k-points, spin-polarised): 5.0 h on 16 vCPUs (AMD EPYC).", "Together these used 156 vCPU-hours."]}}